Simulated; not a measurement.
{"formula": "GdPaMn4Si4", "space_group": "P4/mmm", "property": "Bader charges", "method": {"name": "r²SCAN, with Bader's analysis of the density", "program": "our DFT code", "known_error": "In our tests on over 100 crystals, our DFT code's and VASP's mean charges of an element differed by 0.01 e in the median, and by about 0.3 e at most, in perchlorates, where our DFT code's match a calculation with all the electrons."}, "notes": ["A Bader charge is not an oxidation state: in a salt it's usually smaller, and in an alloy it also counts how the atoms share the space.", "Our own script averages the atoms' charges, and gives any maximum of the density on a bond between two like atoms of a non-metal or metalloid to those atoms.", "Electrons between the atoms, as in an electride, count as an atom's unless the density has a maximum there.", "The values leave out spin–orbit coupling.", "The remaining notes are on the crystal's structure and ground state.", "Few compounds of Pa have been made, so a missing competing phase is likelier than usual.", "DFT can miss strong correlation in the 5f bands of protactinium, so the real states at the Fermi level may be quite different.", "r²SCAN can give a metal moments that are too large, or that the real one lacks, and can choose the wrong order.", "r²SCAN's large moments on Mn made several metals' volumes over 5% too large in our tests."], "caution": "The crystal's structure or ground state is in some doubt; see the notes after the results.", "structure": {"cell": {"a": 3.964, "c": 10.611}, "sites": [["Gd", "1a", 0, 0, 0], ["Pa", "1d", 0.5, 0.5, 0.5], ["Mn", "4i", 0, 0.5, 0.2525], ["Si", "2g", 0, 0, 0.3887], ["Si", "2h", 0.5, 0.5, 0.1162]], "relaxed_in": "r²SCAN", "starting_structure": "a calculated one, made by putting other elements into a structure from the Materials Project or the Crystallography Open Database and relaxing it with the learned potential PET-OMat"}, "values": {"mean_charges_e": {"Gd": 1.54, "Pa": 1.55, "Mn": 0.29, "Si": -1.07}, "mean_basin_volumes_Å3": {"Gd": 17.1, "Pa": 21.0, "Mn": 13.2, "Si": 19.0}}, "ground_state": {"method": "r²SCAN", "program": "our DFT code", "energy_above_hull_meV_per_atom": 0, "magnetic_order": "ferrimagnetic", "kind_of_order_is_decided_in_this_method": false}, "notes_on_the_results": {"notes": ["The remaining notes are on the crystal's structure and ground state.", "The magnetic order is undecided, since most of the net moment is that of Gd spins, alone or in chains or layers, on which the other spins' couplings largely cancel, and no order was obtained that differs only in that these alternate."]}, "run_times": {"this_property": ["Our DFT code, r²SCAN single point with Bader charges (10 atoms, 648 k-points, spin-polarised): 62 s on 16 vCPUs (Intel Xeon)."]}}